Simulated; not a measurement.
{"formula": "TaIrCuAl", "space_group": "F-43m", "property": "Mössbauer parameters", "of": {"nucleus": "193Ir"}, "method": {"name": "r²SCAN", "program": "dft", "known_error": "In our tests its isomer shifts missed 7 measured ones by 0.12 mm/s on average, of a range of 2.5, but none was in an alloy."}, "notes": ["The parameters are for atoms at rest. They are calculated with harder PAW data than usual. Velocities are for the γ ray of 73 keV.", "The isomer shift is against Ir metal, from the density at the nucleus by a straight line that is fitted to the measured shifts of 7 sites. So few sites make the known error itself unsure, and five of them are complex ions, which we calculated in salts of our own choice.", "The values leave out spin–orbit coupling.", "The remaining notes are on the crystal's structure and ground state.", "In an intermetallic compound, boride, carbide or silicide of a transition metal, the gap in r²SCAN can be too wide as well as too narrow."], "structure": {"cell": {"a": 6.153}, "sites": [["Ta", "4a", 0, 0, 0], ["Ir", "4c", 0.25, 0.25, 0.25], ["Cu", "4d", 0.75, 0.75, 0.75], ["Al", "4b", 0.5, 0.5, 0.5]], "relaxed_in": "r²SCAN", "starting_structure": "a calculated one from the Open Quantum Materials Database"}, "values": {"sites": {"Ir": {"isomer_shift_mm_per_s": 1.41, "quadrupole_splitting_mm_per_s": 0}}}, "ground_state": {"method": "r²SCAN", "program": "dft", "energy_above_hull_meV_per_atom": 45, "magnetic_order": "none"}, "notes_on_the_results": {"notes": ["By Löwdin's projections, Ir's d orbitals hold 8.00 electrons. These counts move charge from anions to cations, so they compare only between sites with like neighbours, and to about 0.03 electron."]}, "run_times": {"this_property": ["r²SCAN single point with electric field gradients (4 atoms, 9×9×9 k-mesh, 800 eV cutoff): 12 s on 4 vCPUs (AMD EPYC).", "r²SCAN single point (4 atoms, 9×9×9 k-mesh): 5 s on 4 vCPUs (AMD EPYC).", "Together these used 68 vCPU-seconds."]}}